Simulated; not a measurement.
{"formula": "HfTaTc2", "space_group": "Fm-3m", "property": "Bader charges", "method": {"name": "r²SCAN, with Bader's analysis of the density", "program": "our DFT code", "known_error": "In our tests on over 100 crystals, our DFT code's and VASP's mean charges of an element differed by 0.01 e in the median, and by about 0.3 e at most, in perchlorates, where our DFT code's match a calculation with all the electrons."}, "notes": ["A Bader charge is not an oxidation state: in a salt it's usually smaller, and in an alloy it also counts how the atoms share the space.", "Our own script averages the atoms' charges, and gives any maximum of the density on a bond between two like atoms of a non-metal or metalloid to those atoms.", "Electrons between the atoms, as in an electride, count as an atom's unless the density has a maximum there.", "The values leave out spin–orbit coupling."], "structure": {"cell": {"a": 6.413}, "sites": [["Hf", "4a", 0, 0, 0], ["Ta", "4b", 0.5, 0.5, 0.5], ["Tc", "8c", 0.25, 0.25, 0.25]], "relaxed_in": "r²SCAN", "starting_structure": "a calculated one from the Materials Project"}, "values": {"mean_charges_e": {"Hf": 1.42, "Ta": 0.92, "Tc": -1.17}, "mean_basin_volumes_Å3": {"Hf": 12.7, "Ta": 14.7, "Tc": 19.3}}, "ground_state": {"method": "r²SCAN", "program": "our DFT code", "energy_above_hull_meV_per_atom": 6, "magnetic_order": "none"}, "notes_on_the_results": {"notes": ["The remaining notes are on the crystal's structure and ground state.", "The crystal lies 6 meV per atom above another structure of this formula, one from OQMD in space group P4/mmm."]}, "run_times": {"this_property": ["Our DFT code, r²SCAN single point with Bader charges (4 atoms, 15×15×15 k-mesh): 24 s on 4 vCPUs (Intel Xeon)."]}}